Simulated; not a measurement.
{"formula": "VFe11Si4", "space_group": "R-3m", "property": "orbital make-up of the electronic states", "method": {"name": "r²SCAN, with Löwdin's projections of the states", "program": "our DFT code", "known_error": "In our tests on 61 crystals, our DFT code and VASP agreed within 0.05 eV on a centre and 1 point on a share nine times in ten, but another choice of orbitals often changes a share by 10 to 60% of itself, and typically moves a centre by 0.1 eV, or by 0.3 for an early metal's d and 0.7 for a metal's p."}, "notes": ["Our DFT code projects the states on free atoms' orbitals, made orthogonal by Löwdin's method, and our own script averages over energy, so counts and shares are approximate.", "A shell's centre is the mean energy of the middle 80% of its filled states, over all its element's atoms, and its marks are the means around their 10% and 90% points. Its count includes its share of the bonds, so a formally empty shell has one too.", "Energies are from the Fermi level, and states are counted down to −12 eV, or −17 for V 3d and Si 3p. A shell may have gaps between its marks, so its centre is a mean and needn't be a level. Weight in a distant band can pull a mark far out, and the centre too.", "Densities of states are of both spins, and are converged to about 5%, except beside narrow peaks and in dips. Those at the Fermi level are averaged over about 0.1 eV, so beside a steep edge they take in its tail.", "The rest of the states lies in shells that aren't named, such as most elements' outer s, or in no orbital, as between the atoms. Most metals' empty p shells aren't projected on, so their neighbours' counts and shares take in part of that weight.", "The remaining notes are on the crystal's structure and ground state.", "r²SCAN puts the magnetic metals Cr, Fe and Co too low in energy beside many of their compounds, so one that has been made can seem unstable, most of all where that element is among its competing phases.", "r²SCAN can give a metal moments that are too large, or that the real one lacks, and can choose the wrong order."], "structure": {"cell": {"a": 3.975, "c": 38.851}, "sites": [["V", "3a", 0, 0, 0], ["Fe", "3b", 0, 0, 0.5], ["Fe", "6c", 0, 0, 0.0623], ["Fe", "6c", 0, 0, 0.1879], ["Fe", "6c", 0, 0, 0.25], ["Fe", "6c", 0, 0, 0.3134], ["Fe", "6c", 0, 0, 0.4371], ["Si", "6c", 0, 0, 0.1252], ["Si", "6c", 0, 0, 0.3746]], "relaxed_in": "r²SCAN", "starting_structure": "a guess, made by putting other elements into another crystal's structure, and relaxing or resizing it with learned potentials"}, "values": {"filled_shells": {"V 3d": {"electrons_per_atom": 4.0, "centre_eV": -2.66, "lower_mark_eV": -5.3, "upper_mark_eV": -0.9}, "Fe 3d": {"electrons_per_atom": 6.9, "centre_eV": -2.42, "lower_mark_eV": -4.8, "upper_mark_eV": -0.6}, "Si 3p": {"electrons_per_atom": 3.2, "centre_eV": -4.72, "lower_mark_eV": -6.7, "upper_mark_eV": -1.9}}, "states_at_the_fermi_level_per_eV_per_atom": 0.57, "mean_states_per_eV_per_atom_in_ranges_from_the_fermi_level": {"−1.5 to 0 eV": 1.01, "−0.3 to 0 eV": 0.72, "0 to 0.3 eV": 0.57, "0 to 1.5 eV": 0.51}, "shares_at_the_fermi_level_percent": {"Fe 3d": 79, "Si 3p": 8, "V 3d": 3, "the rest": 9}, "states_at_the_fermi_level_per_eV_per_atom_of_its_element": {"V 3d": 0.32, "Fe 3d": 0.66, "Si 3p": 0.19}}, "ground_state": {"method": "r²SCAN", "program": "our DFT code", "energy_above_hull_meV_per_atom": 17, "magnetic_order": "antiferromagnetic"}, "notes_on_the_results": {"notes": ["Within 1.5 eV of the Fermi level the density of states, per eV and atom and averaged over about 0.1 eV, is highest (1.56) at −1.40 eV. It stays above half of that from −2.98 to −1.07 eV, which reaches beyond those 1.5 eV. Within 1.5 eV of the Fermi level it is lowest (0.33) at +0.80 eV."]}, "run_times": {"this_property": ["Our DFT code, r²SCAN single point with density of states (32 atoms, 10×10×10 k-mesh, 19×19×19 k-mesh for the density of states, spin-polarised): 28 min on 16 vCPUs (Intel Xeon)."]}}